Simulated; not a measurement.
{"subject": "3C-SiC with Mg on 6.25% of the C sites (3.0×10²¹ cm⁻³)", "series": ["Dopants on 6.25% of the C sites of 3C-SiC (3.0×10²¹ cm⁻³)", "Mg on C in 3C-SiC"], "host": {"name": "3C-SiC", "space_group": "F-43m", "conventional_vectors_ang": {"a": [4.357, 0.0, 0.0], "b": [0.0, 0.0, 4.357], "c": [0.0, -4.357, 0.0]}, "about": "Its lattice was relaxed beforehand in our DFT code, with r²SCAN.", "conduction_edge_at": "X", "valence_edge_at": "Γ"}, "cell": {"about": "One neutral dopant in a periodic cell with the undoped lattice, so the dopants form an ordered array, all of them substitutional, with no pairs, clusters or compensating defects. It doesn't show whether so much can be dissolved, or how much of it would be active in a real sample. In particular, one neutral dopant can't form a negative DX centre by taking another's electron.", "formula": "Si16C15Mg", "nearest_dopants_apart_ang": 7.5, "vectors_ang": [[-4.357, 4.357, 4.357], [4.357, -4.357, 4.357], [4.357, 4.357, -4.357]]}, "structure": {"method": "r²SCAN in VASP 6.6.1 (our patched build), on a k-mesh of 4×4×4, shifted off Γ, with our own optimiser. PBEsol first relaxed 6 starts with no symmetry in a cell of 64 atoms: the dopant on its site, with its neighbours moved out or in, with a bond broken in either of two ways, and shaken. r²SCAN then relaxed the lowest few there, each with the symmetry that it nearly had, and the best once more with no symmetry and a bond stretched. The lowest, and up to three others that might be lower at this concentration, were then relaxed in this cell. A form with less symmetry is taken only if it's lower by about 0.03 eV. In r²SCAN, a dopant whose valence differs from the replaced atom's began with a moment, and unless one is given lost it, or was lower without it. A hybrid's own relaxation, which wasn't run, might trap a carrier that this leaves free.", "site": "C site, beside 4 Si", "point_group": "3m", "keeps_the_site's_symmetry": false, "dopant's_move_ang": 1.43, "bonds_ang": ["C 2.081", "C 2.081", "C 2.081", "Si 2.270", "Si 2.270", "Si 2.270", "Si 2.558", "Si 2.558", "Si 2.558", "Si 2.802"], "the_replaced_atom's_bonds_ang": ["Si 1.887", "Si 1.887", "Si 1.887", "Si 1.887"], "atoms_near_the_dopant_ang": ["Mg 0.000 0.000 0.000", "C 0.833 1.348 -1.348", "C -1.348 -0.833 -1.348", "C -1.348 1.348 0.833", "Si -0.235 0.235 2.246", "Si -0.234 -2.246 -0.234", "Si 2.246 0.235 -0.234", "Si -0.301 2.523 -0.301", "Si -0.301 0.301 -2.522", "Si -2.523 0.301 -0.301", "Si 1.618 -1.618 1.618", "C -1.416 -0.866 3.102", "C 3.102 1.416 0.866", "C 0.866 1.416 3.102", "C 0.866 -3.102 -1.416", "C 3.102 -0.866 -1.416", "C -1.416 -3.102 0.866", "Si 1.921 2.432 1.921", "Si 1.921 -1.921 -2.432", "Si -2.432 -1.921 1.921", "C -3.531 -0.825 0.825", "C 0.825 3.530 0.825", "C 0.825 -0.825 -3.530"], "other_forms": [{"energy_over_it_eV": 0.2, "site": "C site, beside 4 Si", "point_group": "3m", "keeps_the_site's_symmetry": false, "dopant's_move_ang": 0.67, "bonds_ang": ["Si 2.243", "Si 2.410", "Si 2.410", "Si 2.410"], "moment_bohr_magnetons": 2.0}], "notes": ["Another site or form lies close, and the other methods might prefer it."]}, "lattice_strain": {"method": "r²SCAN in VASP 6.6.1 (our patched build): the doped cell's stress, less the undoped cell's and corrected for the plane waves' cutoff and the forces left on its atoms, over the host's stiffness. This is the strain that would free the cell, to first order, averaged over the dopant's orientations. It includes the free carriers' own effect. The bands below are at the undoped lattice, and the gap's further change is the undoped host's under this strain, in r²SCAN.", "known_error": "Against measured lattices, for 17 dopants in Si, Ge, diamond, GaAs, GaSb and two oxides, the median error in the strain over the dopants' density was 0.25 Å³, or 9%, with every sign right, which passed our check. In those oxides, Nb's in SrTiO₃ was 1% too large, and Sn's in In₂O₃ 37% too small. It has no layered host.", "mean_linear_strain_percent": 1.161, "linear_strain_over_the_dopants'_density_ang3": 3.84, "gap's_further_change_eV": 0.023}, "bands": {"method": "Each method is a self-consistent run in VASP 6.6.1 (our patched build) on the structure above, with a Gaussian smearing of 0.08 eV and no spin–orbit coupling. Our own script unfolds its orbitals by projecting them on the host's Bloch states. A doped cell's band edge is where most of the weight of the host's edge state has gone, so the dopant's own states may lie in the gap beyond it. Where the dopant splits degenerate states, an edge or valley is the mean of those that fold onto one k-point of the cell. Changes are from the same cell with no dopant, and an edge's own shift is against the mean potential at the cores of the host's atoms beyond the dopant's neighbours. A share on an atom is that of the weight within all the atoms' spheres. Carriers count as free where over half of their orbital (or 35%, if that gives a whole number of them) lies on the host's few states nearest the edge, or nearly all on its nearest dozen, and the edge itself holds some. Two filled orbitals that share one such state evenly count as one. The plane waves reach 430 eV, with the PAW files C_GW, Mg_GW and Si_GW. Levels are from the doped cell's valence edge, and their ranges are over the k-points that were run. The dopant's own are the states with over a quarter of their weight on it, within the energies that were looked at. For these levels, an edge that isn't well defined is taken as the undoped cell's, aligned by the potential at the cores, or, in a cell with no free carriers or partly filled band, as its lowest empty level, if that is higher.", "known_error": "Which of a dopant's carriers are bound, and its own levels, weren't checked against measurements, and one dopant in a cell can't be a mixture of charge states. Mo on 6.25% of In₂O₃'s In sites has no free electrons here in HSE06, though measured Mo-doped films have 2 to 5×10²⁰ cm⁻³. In our tests on F in ZnO and Al in Si, a cutoff of 620 eV with finer grids moved the meta-GGAs' change of gap, Fermi level and mass by at most 1%. For Al in 54 atoms of Si, a finer k-mesh moved HSE06's by 3%, 1% and under 1%. The array's shape matters. For 147 dopants in two shapes of cell, scaled to one concentration, r²SCAN's change of gap differed by a median of 0.012 eV (28% of it), and for one in ten by over 0.04 eV, or more than its own size.", "HSE06, a screened hybrid": {"k_mesh": "3×3×3, through Γ", "spin": "It was run without spin.", "outcome": "It gives no free carriers.", "undoped_gap_eV": 2.223, "conduction_edge": {"note": "It isn't well defined, since the dopant spreads its weight over levels that lie well apart.", "split_between": [{"shift_eV": -0.574, "weight_percent": 22}, {"shift_eV": -0.033, "weight_percent": 42}, {"shift_eV": 0.154, "weight_percent": 30}]}, "valence_edge": {"shift_eV": -0.328, "weight_kept_percent": 63, "on_the_dopant_percent": 0.5, "split_between": [{"shift_eV": -0.362, "weight_percent": 39}, {"shift_eV": -0.273, "weight_percent": 24}, {"shift_eV": 1.649, "weight_percent": 15}]}, "gap_between_the_cell's_filled_and_empty_bands_at_the_k_points_run_eV": 0.541, "valence_band_at_the_level_that_one_hole_for_each_dopant_would_reach": {"slope_over_the_undoped_band's": 0.99, "at_each_pair_of_k_points": [0.99, 1.03, 0.96], "with_only_the_seven_nearest_put_down_to_the_array": 0.97, "with_the_array's_own_slowing": 0.86, "weight_kept_percent": 57, "on_the_dopant_percent": 0.4, "on_the_replaced_atom_when_undoped_percent": 4.5}, "impurity_bands_in_the_gap": [{"mean_eV": 1.65, "range_eV": [1.36, 1.98], "filled_percent": 100, "on_the_dopant_percent": 4, "on_its_neighbours_percent": 41, "can_hold_electrons": 4}], "energies_looked_at_eV": [-1.0, 6.1]}, "r²SCAN, a meta-GGA": {"k_mesh": "6×6×6, shifted off Γ", "spin": "It was run without spin.", "outcome": "It gives no free carriers.", "undoped_gap_eV": 1.72, "gap_change_eV": 0.199, "conduction_edge": {"shift_eV": -0.126, "weight_kept_percent": 74, "on_the_dopant_percent": 0.9, "split_between": [{"shift_eV": -0.32, "weight_percent": 44}, {"shift_eV": 0.097, "weight_percent": 20}, {"shift_eV": 0.166, "weight_percent": 30}]}, "valence_edge": {"shift_eV": -0.325, "weight_kept_percent": 62, "on_the_dopant_percent": 0.5, "split_between": [{"shift_eV": -0.355, "weight_percent": 38}, {"shift_eV": -0.277, "weight_percent": 24}, {"shift_eV": 1.4, "weight_percent": 9}, {"shift_eV": 1.817, "weight_percent": 10}]}, "gap_between_the_cell's_filled_and_empty_bands_at_the_k_points_run_eV": 0.269, "valence_band_at_the_level_that_one_hole_for_each_dopant_would_reach": {"slope_over_the_undoped_band's": 0.99, "at_each_pair_of_k_points": [1.0, 1.03, 0.96], "with_only_the_seven_nearest_put_down_to_the_array": 0.97, "with_the_array's_own_slowing": 0.85, "weight_kept_percent": 56, "on_the_dopant_percent": 0.4, "on_the_replaced_atom_when_undoped_percent": 4.5}, "impurity_bands_in_the_gap": [{"mean_eV": 1.52, "range_eV": [1.23, 1.85], "filled_percent": 100, "on_the_dopant_percent": 4, "on_its_neighbours_percent": 40, "can_hold_electrons": 4}], "energies_looked_at_eV": [-1.0, 5.4], "notes": ["The cell's own gap is narrower than that between these edges, since other states lie between them."]}, "TASK, a meta-GGA made for band gaps": {"k_mesh": "6×6×6, shifted off Γ", "spin": "It was run without spin.", "outcome": "It gives no free carriers.", "undoped_gap_eV": 1.99, "conduction_edge": {"note": "It isn't well defined, since the dopant spreads its weight over levels that lie well apart.", "split_between": [{"shift_eV": -0.46, "weight_percent": 36}, {"shift_eV": 0.005, "weight_percent": 28}, {"shift_eV": 0.138, "weight_percent": 30}]}, "valence_edge": {"shift_eV": -0.342, "weight_kept_percent": 63, "on_the_dopant_percent": 0.5, "split_between": [{"shift_eV": -0.375, "weight_percent": 38}, {"shift_eV": -0.289, "weight_percent": 24}, {"shift_eV": 1.53, "weight_percent": 12}, {"shift_eV": 1.995, "weight_percent": 8}]}, "gap_between_the_cell's_filled_and_empty_bands_at_the_k_points_run_eV": 0.378, "valence_band_at_the_level_that_one_hole_for_each_dopant_would_reach": {"slope_over_the_undoped_band's": 0.99, "at_each_pair_of_k_points": [1.0, 1.03, 0.96], "with_only_the_seven_nearest_put_down_to_the_array": 0.97, "with_the_array's_own_slowing": 0.85, "weight_kept_percent": 56, "on_the_dopant_percent": 0.4, "on_the_replaced_atom_when_undoped_percent": 4.5}, "impurity_bands_in_the_gap": [{"mean_eV": 1.61, "range_eV": [1.31, 1.96], "filled_percent": 100, "on_the_dopant_percent": 3, "on_its_neighbours_percent": 41, "can_hold_electrons": 4}], "energies_looked_at_eV": [-1.0, 5.8]}, "LAK, a meta-GGA made for gaps and bonding": {"k_mesh": "6×6×6, shifted off Γ", "spin": "It was run without spin.", "outcome": "It gives no free carriers.", "undoped_gap_eV": 2.134, "conduction_edge": {"note": "It isn't well defined, since the dopant spreads its weight over levels that lie well apart.", "split_between": [{"shift_eV": -0.556, "weight_percent": 26}, {"shift_eV": -0.084, "weight_percent": 37}, {"shift_eV": 0.075, "weight_percent": 30}]}, "valence_edge": {"shift_eV": -0.311, "weight_kept_percent": 63, "on_the_dopant_percent": 0.5, "split_between": [{"shift_eV": -0.343, "weight_percent": 38}, {"shift_eV": -0.26, "weight_percent": 24}, {"shift_eV": 1.578, "weight_percent": 14}]}, "gap_between_the_cell's_filled_and_empty_bands_at_the_k_points_run_eV": 0.433, "valence_band_at_the_level_that_one_hole_for_each_dopant_would_reach": {"slope_over_the_undoped_band's": 0.99, "at_each_pair_of_k_points": [1.0, 1.02, 0.96], "with_only_the_seven_nearest_put_down_to_the_array": 0.97, "with_the_array's_own_slowing": 0.85, "weight_kept_percent": 57, "on_the_dopant_percent": 0.4, "on_the_replaced_atom_when_undoped_percent": 4.5}, "impurity_bands_in_the_gap": [{"mean_eV": 1.6, "range_eV": [1.32, 1.93], "filled_percent": 100, "on_the_dopant_percent": 4, "on_its_neighbours_percent": 41, "can_hold_electrons": 4}], "energies_looked_at_eV": [-1.0, 5.9]}, "agreement": "The methods agree on the number of free carriers."}, "run_times": ["PBEsol relaxation of a doped cell in VASP, 6 runs (64 atoms): 176 to 616 s each on 8 vCPUs (AMD EPYC, Intel Xeon).", "r²SCAN relaxation of a doped cell in VASP, 5 runs (32 to 64 atoms): 451 to 1,411 s each on 16 vCPUs (AMD EPYC, Intel Xeon).", "r²SCAN relaxation of a doped cell in VASP (64 atoms): 1,148 s on 32 vCPUs (Intel Xeon).", "r²SCAN relaxation of a doped cell in VASP (32 atoms): 838 s on 8 vCPUs (AMD EPYC).", "r²SCAN bands of the doped cell in VASP (32 atoms): 298 s on 8 vCPUs (AMD EPYC).", "r²SCAN stress of the doped cell in VASP (32 atoms): 453 s on 8 vCPUs (AMD EPYC).", "r²SCAN stress of the undoped cell in VASP (32 atoms): 257 s on 8 vCPUs (AMD EPYC).", "r²SCAN bands of the undoped cell in VASP (32 atoms): 276 s on 8 vCPUs (AMD EPYC).", "TASK bands of the doped cell in VASP (32 atoms): 378 s on 8 vCPUs (AMD EPYC).", "TASK bands of the undoped cell in VASP (32 atoms): 304 s on 8 vCPUs (AMD EPYC).", "LAK bands of the doped cell in VASP (32 atoms): 440 s on 8 vCPUs (AMD EPYC).", "LAK bands of the undoped cell in VASP (32 atoms): 337 s on 8 vCPUs (AMD EPYC).", "HSE06 bands of the doped cell in VASP (32 atoms): 866 s on 32 vCPUs (AMD EPYC).", "HSE06 bands of the undoped cell in VASP (32 atoms): 703 s on 32 vCPUs (AMD EPYC)."]}